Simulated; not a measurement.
{"conductor": "Al (fcc)", "boundary": "Σ73 (981)[-111] symmetric tilt boundary", "disorientation_deg": 11.6, "series": ["The resistance of grain boundaries in Al (fcc): symmetric tilt about [-111]", "The resistance of the Σ73 (981)[-111] symmetric tilt boundary in cubic conductors"], "method": "Landauer transmission at zero bias between two semi-infinite perfect crystals, from plane-wave PAW DFT in our DFT code, in r²SCAN, PBEsol and LAK (the meta-GGA of Lebeda, Aschebrock and Kümmel), all on one structure. The junction's potential comes from a slab of 341 atoms, with about 15 Å or more of each crystal, k-points that span 38 Å or more, a Gaussian smearing of 0.1 eV and no search for lower electronic states. Each crystal's potential comes from a bulk run of its own. The plane waves fade out smoothly around 300 eV in r²SCAN, 300 eV in PBEsol and 570 eV in LAK. The conductance per area, G, is averaged over the electrons' energies at 300 K, with the atoms at rest, and is summed over 591 inequivalent k-points in r²SCAN, which the program refined. With G₁ and G₂ the perfect crystals' ballistic conductances, the specific resistance is 1/G − (1/G₁ + 1/G₂)/2, a formula that takes the arriving electrons' directions to be randomised. 1 fΩ m² is 10⁻¹⁵ Ω m². In r²SCAN, PBEsol and LAK we left out the program's second self-consistent run, at 300 K and on refined k-points.", "structure_found_by": "The clean boundary is flat, ordered and at 0 K. 11,478 trials on interatomic potentials, ranked by the learned potential PET-MAD, proposed its forms. r²SCAN relaxed the best in a periodic bicrystal, whose boundaries are about 14 Å apart, and this is the lowest that ended soundly, or the simplest that ties with it. It was then set between two perfect crystals at r²SCAN's lattice, which were held at the offset of that bicrystal's grains, and r²SCAN relaxed the 27 Å between them again, in a slab with about 7 Å or more of each.", "tests": "On 15 ordered grain boundaries in 11 conductors, 25 Å of each crystal in the slab changed the resistance by at most 0.5%. Relaxing a region about 10 Å thicker around each of those boundaries changed its resistance by at most 2%. As a second code, SIESTA with TBtrans repeated 200 of our smaller ordered boundaries in PBEsol, on the same structures and by the same formula. Of those, 95 had a guest, and 183 were drawn at random. It gave no result on 2 more. Our DFT code's whole resistance differed from SIESTA's by a median 1.3%, and by at most 20%.", "lab_check": "This method missed its lab check. As a share of what measured polycrystals show for each boundary crossed, which is itself uncertain by up to twofold, the median resistance of clean coincidence boundaries was about 90% in Al, 20% in Cu and 20% in Ni. Against less certain measurements it was about 50% in Au and 80% in Mo. Aluminium's coherent twin resisted 9 times as much as in its one measurement, in each of two programs. Earlier studies by this method missed too, as real boundaries in bulk metals resisted more than the calculated ones.", "doubts": ["Some of these results are doubtful; see the notes after them."], "results": {"r²SCAN": {"specific_resistance_fOhm_m2": 0.23, "conductance_per_fOhm_m2": 1.041, "perfect_crystal's_ballistic_conductance_per_fOhm_m2": 1.37, "percent_of_channels_reflected": 23.9, "program's_estimate_of_the_k_sum's_error_in_the_conductance_percent": 0.6}, "PBEsol": {"specific_resistance_fOhm_m2": 0.209, "conductance_per_fOhm_m2": 1.114, "perfect_crystal's_ballistic_conductance_per_fOhm_m2": 1.45, "percent_of_channels_reflected": 23.3, "program's_estimate_of_the_k_sum's_error_in_the_conductance_percent": 0.7}, "LAK": {"specific_resistance_fOhm_m2": 0.231, "conductance_per_fOhm_m2": 1.022, "perfect_crystal's_ballistic_conductance_per_fOhm_m2": 1.34, "percent_of_channels_reflected": 23.7, "program's_estimate_of_the_k_sum's_error_in_the_conductance_percent": 0.6}}, "range_across_methods_as_percent_of_their_mean": 9.8, "resistivity_that_one_such_boundary_across_a_line_every_10_nm_would_add_uOhm_cm": {"r²SCAN": 2.3, "PBEsol": 2.09, "LAK": 2.31}, "copper_calculated_likewise": {"boundary": "Σ73 (981)[-111] symmetric tilt boundary", "specific_resistance_fOhm_m2": {"r²SCAN": 0.0554, "PBEsol": 0.0554, "LAK": 0.0565}, "this_boundary's_over_that": {"r²SCAN": 4.2, "PBEsol": 3.8, "LAK": 4.1}}, "the_boundary": {"about": "In r²SCAN, for the clean boundary in the periodic bicrystal. A bond joins atoms within 3.41 Å. An atom is disturbed if its neighbours lie, as a root mean square, over a tenth of the shortest bond from their places in either grain. The grains are distorted even in their middles, so the bicrystal's two boundaries interact. ", "lattice_constants_A": [3.995, 3.995, 3.995], "energy_J_m2": 0.439, "excess_volume_A3_per_A2": 0.24, "repeat's_area_A2": 96.4, "the_boundary's_plane_is": "a mirror", "disturbed_atoms_per_nm2": 15.6, "net_bonds_missing_per_nm2": 5.2, "shortest_distances_A": {"bicrystal": {"Al–Al": 2.57}, "bulk": {"Al–Al": 2.82}}}, "its_electrons": {"method": "r²SCAN", "percent_reflected_at_0.15_eV_below_the_Fermi_level_at_it_and_0.15_eV_above": [20, 24, 26]}, "structure": {"repeat_in_the_plane_A": [[6.9189, 0.0, 0.0], [-2.3063, 13.9337, 0.0]], "lower_crystal": {"fills_the_heights_below_A": 1.196, "vectors_A": [[-6.9189, 0.0, 0.0], [2.3063, -13.9337, 0.0], [-2.3063, 1.6224, 0.1653]], "atoms_A": [["Al", 0.0, 0.0, 7.229]]}, "atoms_between_A": [["Al", 2.306, 11.255, 1.294], ["Al", -0.001, 12.877, 1.461], ["Al", 0.0, 0.562, 1.629], ["Al", 4.611, 2.181, 1.789], ["Al", 2.31, 3.81, 1.951], ["Al", 0.006, 5.433, 2.112], ["Al", 4.622, 7.064, 2.278], ["Al", 2.317, 8.687, 2.455], ["Al", 0.006, 10.304, 2.623], ["Al", 4.616, 11.919, 2.788], ["Al", 2.307, 13.533, 2.947], ["Al", 2.308, 1.22, 3.107], ["Al", 0.003, 2.846, 3.26], ["Al", 4.619, 4.477, 3.414], ["Al", 2.318, 6.109, 3.578], ["Al", 0.017, 7.736, 3.753], ["Al", 4.628, 9.356, 3.942], ["Al", 2.318, 10.969, 4.115], ["Al", 0.007, 12.582, 4.275], ["Al", 0.001, 0.259, 4.429], ["Al", 4.614, 1.881, 4.58], ["Al", 2.312, 3.514, 4.728], ["Al", 0.01, 5.148, 4.878], ["Al", 4.631, 6.782, 5.055], ["Al", 2.332, 8.407, 5.265], ["Al", 0.017, 10.023, 5.444], ["Al", 4.623, 11.628, 5.615], ["Al", 2.31, 13.238, 5.771], ["Al", 2.306, 0.921, 5.912], ["Al", 0.002, 2.546, 6.049], ["Al", 4.617, 4.181, 6.19], ["Al", 2.318, 5.824, 6.347], ["Al", 0.029, 7.46, 6.534], ["Al", 4.639, 9.076, 6.777], ["Al", 2.323, 10.677, 6.957], ["Al", 0.008, 12.288, 7.114], ["Al", 0.001, -0.042, 7.257], ["Al", 4.61, 1.58, 7.386], ["Al", 2.305, 3.213, 7.513], ["Al", 0.001, 4.853, 7.641], ["Al", 4.629, 6.503, 7.815], ["Al", 2.353, 8.14, 8.116], ["Al", 0.031, 9.753, 8.303], ["Al", 4.631, 11.341, 8.476], ["Al", 2.311, 12.938, 8.621], ["Al", 2.303, 0.617, 8.743], ["Al", -0.004, 2.237, 8.847], ["Al", 4.607, 3.884, 8.958], ["Al", 2.303, 5.541, 9.092], ["Al", 0.032, 7.189, 9.266], ["Al", 4.667, 8.824, 9.664], ["Al", 2.343, 10.411, 9.844], ["Al", 0.017, 12.006, 10.001], ["Al", 4.613, 13.6, 10.12], ["Al", 4.607, 1.281, 10.21], ["Al", 2.302, 2.921, 10.291], ["Al", -0.012, 4.555, 10.371], ["Al", 4.603, 6.221, 10.515], ["Al", 2.399, 7.902, 11.024], ["Al", 0.069, 9.511, 11.221], ["Al", 4.638, 11.082, 11.402], ["Al", 2.312, 12.662, 11.527], ["Al", 2.307, 0.351, 11.598], ["Al", -0.004, 1.973, 11.649], ["Al", 4.606, 3.615, 11.707], ["Al", 2.279, 5.266, 11.789], ["Al", -0.014, 6.892, 11.894], ["Al", 4.758, 8.637, 12.686], ["Al", 2.352, 10.143, 12.837], ["Al", 0.013, 11.764, 12.952], ["Al", 4.621, 13.374, 13.016], ["Al", 4.619, 1.073, 13.042], ["Al", 2.302, 2.713, 13.068], ["Al", -0.02, 4.343, 13.094], ["Al", 4.544, 5.996, 13.154], ["Al", 4.604, 3.496, 14.458], ["Al", 2.32, 12.508, 14.458], ["Al", 2.321, 0.226, 14.458], ["Al", 0.003, 1.865, 14.458], ["Al", 4.626, 10.881, 14.458], ["Al", 0.116, 9.409, 14.458], ["Al", 2.649, 7.856, 14.458], ["Al", 2.269, 5.144, 14.458], ["Al", -0.007, 6.754, 14.458], ["Al", 4.544, 5.996, 15.763], ["Al", -0.02, 4.343, 15.823], ["Al", 2.302, 2.713, 15.849], ["Al", 4.619, 1.073, 15.875], ["Al", 4.621, 13.374, 15.901], ["Al", 0.013, 11.764, 15.965], ["Al", 2.352, 10.143, 16.08], ["Al", 4.758, 8.637, 16.231], ["Al", -0.014, 6.892, 17.023], ["Al", 2.279, 5.266, 17.128], ["Al", 4.606, 3.615, 17.21], ["Al", -0.004, 1.973, 17.268], ["Al", 2.307, 0.351, 17.319], ["Al", 2.312, 12.662, 17.39], ["Al", 4.638, 11.082, 17.515], ["Al", 0.069, 9.511, 17.696], ["Al", 2.399, 7.902, 17.893], ["Al", 4.603, 6.221, 18.402], ["Al", -0.012, 4.555, 18.546], ["Al", 2.302, 2.921, 18.626], ["Al", 4.607, 1.281, 18.707], ["Al", 4.613, 13.6, 18.797], ["Al", 0.017, 12.006, 18.916], ["Al", 2.343, 10.411, 19.073], ["Al", 4.667, 8.824, 19.253], ["Al", 0.032, 7.189, 19.651], ["Al", 2.303, 5.541, 19.825], ["Al", 4.607, 3.884, 19.959], ["Al", -0.004, 2.237, 20.07], ["Al", 2.303, 0.617, 20.174], ["Al", 2.311, 12.938, 20.296], ["Al", 4.631, 11.341, 20.441], ["Al", 0.031, 9.753, 20.614], ["Al", 2.353, 8.14, 20.801], ["Al", 4.629, 6.503, 21.102], ["Al", 0.001, 4.853, 21.276], ["Al", 2.305, 3.213, 21.404], ["Al", 4.61, 1.58, 21.531], ["Al", 0.001, -0.042, 21.66], ["Al", 0.008, 12.288, 21.803], ["Al", 2.323, 10.677, 21.96], ["Al", 4.639, 9.076, 22.14], ["Al", 0.029, 7.46, 22.383], ["Al", 2.318, 5.824, 22.57], ["Al", 4.617, 4.181, 22.727], ["Al", 0.002, 2.546, 22.868], ["Al", 2.306, 0.921, 23.005], ["Al", 2.31, 13.238, 23.146], ["Al", 4.623, 11.628, 23.302], ["Al", 0.017, 10.023, 23.473], ["Al", 2.332, 8.407, 23.652], ["Al", 4.631, 6.782, 23.862], ["Al", 0.01, 5.148, 24.039], ["Al", 2.312, 3.514, 24.189], ["Al", 4.614, 1.881, 24.337], ["Al", 0.001, 0.259, 24.488], ["Al", 0.007, 12.582, 24.642], ["Al", 2.318, 10.969, 24.802], ["Al", 4.628, 9.356, 24.975], ["Al", 0.017, 7.736, 25.164], ["Al", 2.318, 6.109, 25.339], ["Al", 4.619, 4.477, 25.503], ["Al", 0.003, 2.846, 25.657], ["Al", 2.308, 1.22, 25.81], ["Al", 2.307, 13.533, 25.97], ["Al", 4.616, 11.919, 26.129], ["Al", 0.006, 10.304, 26.294], ["Al", 2.317, 8.687, 26.462], ["Al", 4.622, 7.064, 26.639], ["Al", 0.006, 5.433, 26.805], ["Al", 2.31, 3.81, 26.966], ["Al", 4.611, 2.181, 27.128], ["Al", 0.0, 0.562, 27.288], ["Al", -0.001, 12.877, 27.456], ["Al", 2.306, 11.255, 27.623]], "upper_crystal": {"fills_the_heights_above_A": 27.721, "vectors_A": [[6.9189, 0.0, 0.0], [-2.3063, 13.9337, 0.0], [2.3063, -1.6224, 0.1653]], "atoms_A": [["Al", 0.0, 0.0, 21.688]]}}, "notes_on_the_results": {"doubts": ["Few or none of the search's random starts led straight to this form, so a lower one may well exist.", "A lower candidate was set aside, since its grains had distorted to their middles or its relaxation hadn't ended.", "The bicrystal in which it was searched was distorted even in its grains' middles, so thicker grains may have another form."]}, "run_times": ["r²SCAN relaxation between two leads, in our DFT code (243 atoms): 12 s on one H100.", "r²SCAN transmission in our DFT code (341 atoms): 252 s on one H100.", "PBEsol transmission in our DFT code (341 atoms): 293 s on one H100.", "LAK transmission in our DFT code (341 atoms): 435 s on one H100."]}